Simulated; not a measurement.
{"formula": "Sr6MgPd", "space_group": "Amm2", "property": "magnetic ground state among collinear orders", "method": {"name": "r²SCAN", "program": "dft", "known_error": "On metals with no moment on V to Ni or in an f shell in our tests, it told rightly whether a magnet has a net moment or is an antiferromagnet in 4 of 7, gave moments to 7 of 18 that have no magnetic order, and made weak magnets' moments several times too large. Its competing phases and elements may have used any of our builds. Put on one zero, their energies agreed within 0.13 meV per atom in nine of ten, but about one magnetic run in fifty ended in another state."}, "notes": ["The moments are spins alone, and a site's is that within a sphere whose radius is about 0.4 of its atom's shortest bond.", "A label such as Sr1 counts that element's sites, in the structure's order.", "The polarisation is averaged over about 0.1 eV."], "caution": "Some of these results are doubtful; see the notes after them.", "values": {"magnetic_order": "ferromagnetic", "kind_of_order_is_decided_in_this_method": false, "net_moment_μB_per_formula_unit": 0.11, "magnetisation_T": 0.003, "site_moments_μB": {"Sr1": 0.1, "Sr2": -0.04}, "spin_polarisation_at_fermi_level_percent": 0, "list_of_orders": [{"order": "parallel spins", "energy_meV_per_magnetic_atom": 0}, {"order": "no moments", "energy_meV_per_magnetic_atom": 19.6}]}, "structure": {"cell": {"a": 4.366, "b": 12.088, "c": 13.744}, "sites": [["Sr", "2a", 0, 0, 0], ["Sr", "2b", 0.5, 0, 0.2578], ["Sr", "4d", 0, 0.164, 0.7223], ["Sr", "4e", 0.5, 0.2213, 0.4802], ["Mg", "2a", 0, 0, 0.4956], ["Pd", "2b", 0.5, 0, 0.6065]], "relaxed_in": "r²SCAN", "starting_structure": "a calculated one from the Alexandria database"}, "ground_state": {"method": "r²SCAN", "program": "dft", "energy_above_hull_meV_per_atom": 72}, "notes_on_the_results": {"notes": ["By their coarse meshes of k-points, the list's energies can be several meV off.", "The magnetic order is undecided, since no order with opposed spins was tried. The values are for parallel spins. DFT often gives a metal weak moments that the real one lacks, so this one's may not be real.", "This is the lowest state found from two collinear starts. The list's distances and energies, per magnetic atom, are from rougher runs with fewer k-points, on the structure relaxed from parallel spins. With the two compared states relaxed and with the full k-points, the best other state lies 23 meV per magnetic atom higher. The atoms that count as magnetic here are 1/6 of the Sr."]}}